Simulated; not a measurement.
{"material": "bilayer AcTe₂Se", "family": "van der Waals bilayers", "design": {"layer": "AcTe2Se"}, "joint": "bilayer AcTe₂Se", "method": "Two layers in vacuum, at 0 K, with their atoms and lattice relaxed in r²SCAN+rVV10 (PAW, 500 eV, and 700 eV for the lattice). They are also pressed up to 1.2 Å closer and relaxed again, and the lower minimum is kept. Stiffnesses are those between the layers' centres of mass, with each plane of atoms free to move as a whole, and that for shear is the mean of two directions. The parted layers keep the joint's lattice. Where a crystal has two unlike gaps that alternate, only one is calculated. Band gaps are found on a k-mesh, where any spin–orbit shift is r²SCAN's, and any shift to HSE06 is interpolated from a mesh that may be coarser. Energies and forces have no spin–orbit coupling or dipole correction. No other stacking, magnetic order or charge-density wave is sought.", "check_against_measurements": {"summary": "Against the shear modes of few-layer graphene, hBN and 18 stacks of chalcogenides, measured by Raman scattering or pump and probe, the mean shear stiffness was 38% off in a change between two of them, and it met the check's bar only without Bi₂Te₃ (Zhao et al., 2014), which had been set aside beforehand. It was too low in every case, and by 26 to 62% in the tellurides, among them MnBi₂Te₄ (Bartram et al., 2022), the only magnet or ternary, and one crystal's softer direction was threefold off (Froehlicher et al., 2017). Against breathing modes the normal stiffness was too low in 17 of 20 crystals, and most of its error is from Bi₂Te₃ and MnBi₂Te₄, whose measurements others contradict. The gap was 0.15 Å wider on average than 26 bulk crystals' (Crystallography Open Database), or 0.08 Å without the four whose outermost atoms are pnictogens. The work of separation missed its bar, and at 0.19 J/m² off in a change did no better than predicting none.", "properties": {"shear stiffness": {"bar": "met", "least_change_taken_as_resolved": "40%"}, "normal stiffness": {"bar": "missed, with an error in a change of 76% on all 20 crystals, against a bar of 28%, and 104% for predicting no change", "least_change_taken_as_resolved": "80%"}, "gap between the layers": {"bar": "missed, with an error in a change of 0.33 Å, against a bar of 0.15, and 0.64 for predicting no change", "least_change_taken_as_resolved": "0.35 Å"}}, "failed": {"work of separation": "an error in a change of 0.19 J/m², against a bar of 0.10 and 0.19 for predicting no change"}}, "start": "The layers began as they lie in a library's structure of the crystal, which a learned potential had relaxed. The library doesn't list that structure as measured. Their gap began at 3.98 Å. Once relaxed, they were pressed 1.2 Å closer and relaxed again, which led to the same energy, within 0.002 J/m².", "spins": "The calculation has no spin polarisation.", "k_mesh": [12, 12], "values": {"normal_stiffness_GPa_per_nm": 50.3, "breathing_mode_per_cm": 16.9, "breathing_mode_share_of_rigid_motion": 0.97, "shear_stiffness_GPa_per_nm": 12.8, "shear_modes_per_cm": [8.5, 8.5], "gap_between_outermost_nuclei_angstrom": 3.771, "nearest_atoms": "Te–Te", "nearest_distance_angstrom": 4.36, "work_of_separation_J_per_m2": 0.353, "rigid_pull_angstrom_and_J_per_m2": [[-0.364, 0.0615], [-0.184, 0.0132], [-0.004, 0.0], [0.176, 0.0085], [0.356, 0.0292], [0.536, 0.0559], [0.716, 0.0846], [0.896, 0.1128], [1.076, 0.1392]], "one_layer_as_it_lies_in_the_joint": {"method": "r²SCAN+rVV10 without spin–orbit coupling", "band_gap_eV": 0}, "bilayer": {"method": "r²SCAN+rVV10 without spin–orbit coupling", "band_gap_eV": 0}}, "structure_before_relaxing": {"lattice_angstrom": [[4.4105, 0.0, 0.0], [0.0, 4.4108, 0.0], [0.0, 0.0, 37.8]], "symbols": ["Ac", "Te", "Se", "Ac", "Te", "Se", "Te", "Te", "Ac", "Te", "Se", "Ac", "Te", "Se", "Te", "Te"], "positions_angstrom": [[2.205, 1.103, 10.241], [2.205, 3.308, 7.472], [2.205, 1.103, 13.409], [0.0, 3.308, 14.143], [0.0, 1.103, 7.478], [0.0, 3.308, 10.975], [0.0, 1.103, 16.911], [2.205, 3.308, 16.906], [0.0, 1.103, 23.657], [0.0, 3.308, 20.889], [0.0, 1.103, 26.825], [2.205, 3.308, 27.559], [2.205, 1.103, 20.894], [2.205, 3.308, 24.391], [2.205, 1.103, 30.328], [0.0, 3.308, 30.322]], "layer": [0, 0, 0, 0, 0, 0, 0, 0, 1, 1, 1, 1, 1, 1, 1, 1]}, "structure": {"lattice_angstrom": [[4.3783, 0.0, 0.0], [0.0, 4.3766, 0.0], [0.0, 0.0, 37.8]], "symbols": ["Ac", "Te", "Se", "Ac", "Te", "Se", "Te", "Te", "Ac", "Te", "Se", "Ac", "Te", "Se", "Te", "Te"], "positions_angstrom": [[2.189, 1.094, 10.347], [2.189, 3.282, 7.568], [2.189, 1.094, 13.512], [0.0, 3.282, 14.237], [0.0, 1.094, 7.568], [0.0, 3.282, 11.07], [0.0, 1.094, 17.017], [2.189, 3.282, 17.014], [0.0, 1.094, 23.567], [0.0, 3.282, 20.787], [0.0, 1.094, 26.734], [2.189, 3.282, 27.457], [2.189, 1.094, 20.79], [2.189, 3.282, 24.292], [2.189, 1.094, 30.236], [0.0, 3.282, 30.236]], "layer": [0, 0, 0, 0, 0, 0, 0, 0, 1, 1, 1, 1, 1, 1, 1, 1]}, "run_times": ["a step, with no result: 127 s on 16 vCPUs (Intel Xeon).", "r²SCAN+rVV10 relaxation of the lattice in the DFT code, 2 runs (16 atoms): 600 to 651 s each on 16 vCPUs (AMD EPYC, Intel Xeon).", "r²SCAN+rVV10 relaxation, 3 runs (8 to 16 atoms): 39 to 69 s each on 16 vCPUs (AMD EPYC, Intel Xeon).", "r²SCAN+rVV10 single points, 9 runs (16 atoms): 152 to 926 s each on 16 vCPUs (AMD EPYC, Intel Xeon).", "r²SCAN+rVV10 band edges, 2 runs (8 to 16 atoms): 27 to 65 s each on 16 vCPUs (AMD EPYC, Intel Xeon)."]}